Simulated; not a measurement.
{"formula": "Sc6Rh5", "space_group": "Immm", "property": "plasma frequency and Fermi velocity", "method": {"name": "r²SCAN", "program": "The DFT code and BoltzTraP2 26.3.1", "known_error": "In our tests on 28 metals, its plasma frequencies missed the measured ones by 13% in the median and were mostly too high, most of all in the magnets Fe and FeSn, at 1.7 and 2.6 times the measured."}, "notes": ["BoltzTraP2 interpolated the bands from 454 irreducible k-points. The sums over the Fermi surface are at 300 K, without spin–orbit coupling. The plasma frequency is Drude's, unscreened. All electrons are taken to have one mean free path λ, which isn't calculated. Correlations that make electrons heavier are left out."], "structure": {"cell": {"a": 4.543, "b": 6.318, "c": 13.675}, "sites": [["Sc", "4g", 0, 0.2549, 0], ["Sc", "8l", 0, 0.2464, 0.3348], ["Rh", "2b", 0, 0.5, 0.5], ["Rh", "4i", 0, 0, 0.1642], ["Rh", "4j", 0.5, 0, 0.329]], "relaxed_in": "r²SCAN", "starting_structure": "a calculated one from the Alexandria database"}, "values": {"plasma_frequency_eV": 3.64, "rms_fermi_velocity_1e5_m_per_s": 4.39, "resistivity_times_mean_free_path_1e-16_ohm_m2": 17.5, "lowest_plasma_frequency_eV": 3.32, "highest_plasma_frequency_eV": 3.82, "resistivity_times_mean_free_path_along_best_axis_1e-16_ohm_m2": 15.7, "resistivity_times_mean_free_path_along_worst_axis_1e-16_ohm_m2": 19.6}, "ground_state": {"method": "r²SCAN", "program": "dft", "energy_above_hull_meV_per_atom": 30, "magnetic_order": "none"}, "notes_on_the_results": {"notes": ["The plasma frequency is 3.82 eV along c, 3.78 along b and 3.32 along a, with a root mean square of 3.64. On their own k-mesh, these sums have 0.47 states per eV and atom at the Fermi level.", "The resistivity times λ is 15.7 × 10⁻¹⁶ Ω m² along c, 17.6 along b and 19.6 along a, with a harmonic mean of 17.5."]}, "run_times": {"this_property": ["r²SCAN single point with band energies, 5 runs (11 atoms, 240 k-points): from 9 s (bands at 77 k-points) to 21 s (bands at 320 k-points) on 16 vCPUs (AMD EPYC), summing to 84 s.", "BoltzTraP2, band interpolation and Boltzmann transport, 3 runs (11 atoms, 6 bands): from 3 s (77 irreducible k-points) to 4 s (454 irreducible k-points) on 4 vCPUs (AMD EPYC), summing to 10 s.", "Together these used 23 vCPU-minutes."]}}